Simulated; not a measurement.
{"formula": "Pb3ZrTi2O9", "space_group": "Pmm2", "property": "electric field gradients and quadrupole couplings", "method": {"name": "r²SCAN", "program": "dft", "known_error": "In our tests on 74 crystals, 83 quadrupole couplings of various elements lay typically 10% from the measured ones, and within 25% four times in five, though small ones can be far off."}, "notes": ["The gradients are for atoms at rest. Vzz is the tensor's principal value of largest size. A coupling is the size of eQVzz/h, for the isotope's tabulated quadrupole moment Q (Stone, IAEA, INDC(NDS)-0833, 2021). A site's number counts its element's sites in the structure's order.", "Spin–orbit coupling is left out, which can move the gradients at and beside Pb. In our tests it moved some heavy elements' by next to nothing, and Bi's in Bi₂Se₃ by over half.", "We haven't compared a gradient at Pb1 and Pb2 with measurement, so the known error doesn't cover it.", "The remaining notes are on the crystal's structure and ground state.", "The gap in r²SCAN is typically 20 to 30% too narrow, by our tests."], "caution": "Some of these results are doubtful; see the notes after them.", "values": {"sites": {"Pb1": {"Vzz_1e21_V_per_m2": -8.59, "asymmetry": 0.48}, "Pb2": {"Vzz_1e21_V_per_m2": -9.32, "asymmetry": 0.25}, "Zr": {"Vzz_1e21_V_per_m2": -7.63, "asymmetry": 0.35, "isotope": "91Zr", "quadrupole_coupling_size_MHz": 32.5, "highest_NQR_line_MHz": 9.52}, "Ti": {"Vzz_1e21_V_per_m2": -3.31, "asymmetry": 0.16, "Vzz_axis": "along b", "isotope": "49Ti", "quadrupole_coupling_size_MHz": 19.8, "highest_NQR_line_MHz": 4.23}, "O1": {"Vzz_1e21_V_per_m2": 2.83, "asymmetry": 0.22, "isotope": "17O", "quadrupole_coupling_size_MHz": 1.75, "highest_NQR_line_MHz": 0.521}, "O2": {"Vzz_1e21_V_per_m2": 1.38, "asymmetry": 0.96, "isotope": "17O", "quadrupole_coupling_size_MHz": 0.857, "highest_NQR_line_MHz": 0.228}, "O3": {"Vzz_1e21_V_per_m2": -2.09, "asymmetry": 0.77, "isotope": "17O", "quadrupole_coupling_size_MHz": 1.29, "highest_NQR_line_MHz": 0.355}, "O4": {"Vzz_1e21_V_per_m2": 1.79, "asymmetry": 0.09, "isotope": "17O", "quadrupole_coupling_size_MHz": 1.1, "highest_NQR_line_MHz": 0.331}, "O5": {"Vzz_1e21_V_per_m2": 0.87, "asymmetry": 0.66, "isotope": "17O", "quadrupole_coupling_size_MHz": 0.536, "highest_NQR_line_MHz": 0.15}, "O6": {"Vzz_1e21_V_per_m2": -0.97, "asymmetry": 0.36, "isotope": "17O", "quadrupole_coupling_size_MHz": 0.603, "highest_NQR_line_MHz": 0.177}}}, "structure": {"cell": {"a": 3.965, "b": 11.792, "c": 4.367}, "sites": [["Pb", "1a", 0, 0, 0], ["Pb", "2g", 0, 0.3251, 0.0011], ["Zr", "1d", 0.5, 0.5, 0.5586], ["Ti", "2h", 0.5, 0.1622, 0.5511], ["O", "1b", 0, 0.5, 0.6613], ["O", "1c", 0.5, 0, 0.6529], ["O", "1d", 0.5, 0.5, 0.1114], ["O", "2g", 0, 0.1625, 0.6438], ["O", "2h", 0.5, 0.163, 0.1517], ["O", "2h", 0.5, 0.3231, 0.6486]], "relaxed_in": "r²SCAN", "starting_structure": "a calculated one from the Materials Project"}, "ground_state": {"method": "r²SCAN", "program": "dft", "energy_above_hull_meV_per_atom": 23, "magnetic_order": "none"}, "notes_on_the_results": {"notes": ["Where the asymmetry is near 1, Vzz's sign and axis say little."]}, "run_times": {"this_property": ["r²SCAN single point with electric field gradients (15 atoms, 196 k-points): 22 s on 4 vCPUs (AMD EPYC)."]}}